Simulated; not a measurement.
{"formula": "Y6RhP2Se3", "space_group": "C2/m", "property": "orbital make-up of the electronic states", "method": {"name": "r²SCAN, with Löwdin's projections of the states", "program": "our DFT code", "known_error": "In our tests on 61 crystals, our DFT code and VASP agreed within 0.05 eV on a centre and 1 point on a share nine times in ten, but another choice of orbitals often changes a share by 10 to 60% of itself, and typically moves a centre by 0.1 eV, or by 0.3 for an early metal's d and 0.7 for a metal's p."}, "notes": ["Our DFT code projects the states on free atoms' orbitals, made orthogonal by Löwdin's method, and our own script averages over energy, so counts and shares are approximate.", "A shell's centre is the mean energy of the middle 80% of its filled states, over all its element's atoms, and its marks are the means around their 10% and 90% points. Its count includes its share of the bonds, so a formally empty shell has one too.", "Energies are from the Fermi level, and states are counted down to −12 eV, or −17 for Y 4d, P 3p and Se 4p. A shell may have gaps between its marks, so its centre is a mean and needn't be a level. Weight in a distant band can pull a mark far out, and the centre too.", "Densities of states are of both spins, and are converged to about 5%, except beside narrow peaks and in dips. Those at the Fermi level are averaged over about 0.1 eV, so beside a steep edge they take in its tail.", "The rest of the states lies in shells that aren't named, such as most elements' outer s, or in no orbital, as between the atoms. Most metals' empty p shells aren't projected on, so their neighbours' counts and shares take in part of that weight.", "The d shell of Y is wide enough to take in part of the neighbours' states, so its weight in the filled states and at the Fermi level can be too high.", "These states are calculated without spin–orbit coupling, which would split Se 4p."], "structure": {"cell": {"a": 17.749, "b": 4.021, "c": 8.202, "beta": 104.12}, "sites": [["Y", "4i", 0.1603, 0, 0.0935], ["Y", "4i", 0.1716, 0, 0.5721], ["Y", "4i", 0.4966, 0, 0.7628], ["Rh", "2a", 0, 0, 0], ["P", "4i", 0.3332, 0, 0.6647], ["Se", "2c", 0, 0, 0.5], ["Se", "4i", 0.3305, 0, 0.168]], "relaxed_in": "r²SCAN", "starting_structure": "a calculated one from the Alexandria database"}, "values": {"filled_shells": {"Y 4d": {"electrons_per_atom": 2.0, "centre_eV": null, "lower_mark_eV": null, "upper_mark_eV": -0.3}, "Rh 4d": {"electrons_per_atom": 8.5, "centre_eV": -2.55, "lower_mark_eV": -3.3, "upper_mark_eV": -2.1}, "P 3p": {"electrons_per_atom": 4.0, "centre_eV": -3.26, "lower_mark_eV": -4.5, "upper_mark_eV": -2.3}, "Se 4p": {"electrons_per_atom": 4.7, "centre_eV": -4.55, "lower_mark_eV": -5.6, "upper_mark_eV": -3.1}}, "states_at_the_fermi_level_per_eV_per_atom": 0.47, "mean_states_per_eV_per_atom_in_ranges_from_the_fermi_level": {"−1.5 to 0 eV": 0.17, "−0.3 to 0 eV": 0.42, "0 to 0.3 eV": 0.52, "0 to 1.5 eV": 0.47}, "shares_at_the_fermi_level_percent": {"Y 4d": 77, "Rh 4d": 4, "Se 4p": 3, "P 3p": 3, "the rest": 13}, "states_at_the_fermi_level_per_eV_per_atom_of_its_element": {"Y 4d": 0.72, "Rh 4d": 0.23, "P 3p": 0.073, "Se 4p": 0.059}}, "ground_state": {"method": "r²SCAN", "program": "our DFT code", "energy_above_hull_meV_per_atom": 44, "magnetic_order": "none"}, "notes_on_the_results": {"notes": ["Part of Y 4d lies far down, among the s bands, which pull its lower mark down to −8.8 eV, and can pull its centre too, which comes out at −3.31 eV, so neither is given as a value.", "Within 1.5 eV of the Fermi level the density of states, per eV and atom and averaged over about 0.1 eV, is highest (0.56) at +0.15 eV. Unaveraged, it is under 0.002, as in a gap or a very light band, from about −1.48 to −0.98 eV."]}, "run_times": {"this_property": ["Our DFT code, r²SCAN single point with density of states (12 atoms, 405 k-points, 2,601-point k-mesh for the density of states): 81 s on 16 vCPUs (AMD EPYC)."]}}